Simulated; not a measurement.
{"formula": "Cs4NpS4", "space_group": "I-42m", "property": "band gap", "method": {"name": "HSE06, without phonons or spin–orbit coupling", "program": "dft", "known_error": "We have no test on such magnets, and in our tests on four magnetic dioxides of actinides HSE06 missed the measured gap by 0.3 eV on average."}, "notes": ["Whether the gap is direct is judged in the zone of the magnetic cell, which is twice as large as the crystal's primitive cell and folds its bands.", "Spin–orbit coupling, which is left out, splits a partly filled f shell, and may change this gap markedly.", "The remaining notes are on the crystal's structure and ground state.", "A partly filled 5f shell has several states in r²SCAN, and a calculation can end in one that is up to 0.1 eV per atom above the lowest, with another gap and another ranking of the magnetic orders.", "The ground state's moments on neptunium are the spins alone, without the orbital moments that spin–orbit coupling brings. The real moments on neptunium, and their order, may be quite different, or they may vanish.", "r²SCAN puts the filled 5f levels of neptunium too high and the empty ones too low, so the real gap may be much wider than r²SCAN's.", "r²SCAN+rVV10 can choose the wrong magnetic order, or give one to a crystal that really has none."], "caution": "The crystal's structure or ground state is in some doubt; see the notes after the results.", "structure": {"cell": {"a": 7.094, "c": 14.093}, "sites": [["Cs", "8i", 0.1938, 0.1938, 0.3551], ["Np", "2a", 0, 0, 0], ["S", "8i", 0.2041, 0.2041, 0.108]], "relaxed_in": "r²SCAN+rVV10", "starting_structure": "a calculated one from the Alexandria database"}, "values": {"band_gap_eV": 2.92, "gap_type": "indirect, but nearly direct", "least_direct_gap_eV": 2.94, "band_gap_with_spin_orbit_eV": null}, "ground_state": {"method": "r²SCAN+rVV10", "program": "dft", "energy_above_hull_meV_per_atom": 72, "band_gap_eV": 1.48, "band_gap_with_spin_orbit_eV": 1.36, "magnetic_order": "antiferromagnetic", "kind_of_order_is_decided_in_this_method": false}, "notes_on_the_results": {"notes": ["HSE06 with spin–orbit coupling isn't set up here for magnets. The change that the coupling makes in r²SCAN+rVV10 would leave a gap of 2.79 eV, but what it does to this partly filled shell there needn't hold in HSE06.", "The remaining notes are on the crystal's structure and ground state.", "The magnetic order is undecided, since the states that were compared may fill their orbitals differently.", "In its magnetic order, a distortion strains the crystal by up to 0.3% and shifts atoms by up to 0.02 Å, which is averaged out in the structure that is given."]}, "run_times": {"this_property": ["HSE06 single point with band energies, 2 runs (18 atoms, 12 k-points, bands at 7 k-points, spin-polarised): 8.4 to 11 min each on 32 vCPUs (Intel Xeon).", "PBEsol+U single point, 2 runs (18 atoms, 4 k-points, spin-polarised): 13 to 37 s each on 4 vCPUs (Intel Xeon).", "PBEsol+U search for the lowest filling of the orbitals (18 atoms, 4 k-points, spin-polarised, light settings): 84 s on 4 vCPUs (Intel Xeon).", "Together these used 10 vCPU-hours."]}}